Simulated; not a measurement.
{"reaction": "Mg(iPr-fmd)2 → Mg(iPr-fmd) + iPr-fmd", "what": "Loss of iPr-fmd from bis(N,N'-diisopropylformamidinato)magnesium as a radical, in the gas", "ligands": {"iPr-fmd": "N,N'-diisopropylformamidinato"}, "about": "Each species is calculated as one uncharged molecule in vacuum, in its lowest form found, whatever its form in a real solid, liquid or vapour. Molecules are chosen to fill series, and some have never been made.", "series": ["Loss of iPr-fmd from M(iPr-fmd)2 as a radical, in the gas", "Loss of X from MgX2 as a radical, in the gas"], "method": {"program": "The DFT code, in Gaussian basis sets, with all electrons and scalar relativity (X2C).", "structures": "Shapes, conformers and spins were searched with the learned potential OrbMol-v2. The lowest few of each spin were then relaxed in PBE0-D3(BJ), which also gave the harmonic vibrations. That used x2c-TZVPPall on C and H, and the energies' basis on other atoms.", "energies": "Single points on those structures, each with a search for lower electronic states, in x2c-TZVPPall (quadruple zeta from K on) with added diffuse functions, and with no counterpoise correction. Open shells are unrestricted, and so is a singlet where that lowers it. Each species has the spin that is lowest in ωB97M-V, which is the main method. ωB97M(2) is a double hybrid.", "thermal_terms": "An ideal gas at 1 bar, of rigid rotors with PBE0-D3(BJ)'s unscaled harmonic vibrations. The entropy of modes under about 100 cm⁻¹ is damped by Grimme's formula. Only one conformer counts, so entropies and free energies of floppy molecules are rough. All the methods share these terms, and the spin–orbit shift.", "charges_and_bond_orders": "Intrinsic charges and spin populations come from the DFT code's own form of intrinsic atomic orbitals, and bond orders are Wiberg–Mayer indices in similar orbitals.", "spin_orbit_coupling": "Only degenerate radicals' first-order lowering is counted, from their PBE0 orbitals, or for a free atom from the DFT code's built-in PBE atom."}, "check_against_measurements": "This reaction counts as unchecked, as the check had too few cases like it. On 36 measured main-group bond enthalpies (nearly all to H, halogens or alkyls, and none of them to Ga or In), ωB97M-V is off by a mean of 10 kJ/mol (3.1%), and passes the marks that were set beforehand.", "check_of_the_search": "Of 139 random reactions that were searched again, with 2.5 times the effort and other random starts, 0 of 263 species and 2 of 32 saddles came out over 4 kJ/mol lower. The largest fall in a barrier was 41 kJ/mol (13%). The reaction enthalpies moved by a mean of 0.1 kJ/mol (0.04%). That leaves out 1 whose repeat hadn't ended.", "products_less_reactants": {"enthalpy_at_298_K_kJ_per_mol": {"ωB97M-V": 451.6, "PBE0-D3(BJ)": 427.0, "r²SCAN-D4": 420.4, "ωB97M(2)": 439.3}, "agreement": "The 4 values agree on its sign. They span 31 kJ/mol, or 7% of ωB97M-V's.", "its_parts_kJ_per_mol": {"ωB97M-V electronic energy": 460.6, "spin–orbit shift": 0.0, "PBE0-D3(BJ) zero-point energy": -8.3, "heating to 298 K": -0.7}, "PBE0-D3(BJ)_entropy_at_298_K_J_per_mol_K": 213, "ωB97M-V_Gibbs_energy_at_1_bar_kJ_per_mol": {"298 K": 388, "500 K": 342, "700 K": 296}, "D3(BJ)_dispersion's_part_of_PBE0's_value_kJ_per_mol": 18.4}, "the_broken_bond_in_PBE0-D3(BJ)": {"ligand": "iPr-fmd", "binds": "by 2 of its 2 possible donor atoms", "distances_Å": {"Mg–N": [2.057, 2.057]}, "sum_of_those_bonds'_orders": 0.37, "ligand's_intrinsic_charge_e": -0.78, "ligand's_Bader_charge_e": -0.86, "electronic_energy_to_part_the_unrelaxed_fragments_kJ_per_mol": 446, "their_relaxation_afterwards_kJ_per_mol": {"the rest": 0, "the ligand": -11}}, "ceilings_on_the_rate": {"method": "A rough ceiling, as no path was searched: the equilibrium constant, times the rate at which the two products would rejoin if every collision of hard spheres 5 Å across did so, and at most kT/h. A barrier to rejoining, a change of spin or the need to line up makes the real rate lower, perhaps by powers of ten. It's the forward rate alone, in the high-pressure limit, so a small molecule at a reactor's pressure can be far slower, and a surface far faster. The rates aren't checked against measurements, and an error of 10 kJ/mol changes one 8-fold at 300 °C. The methods share their entropies, whose error can be tenfold too, and isn't in the spread.", "200 °C": {"log10_of_the_rate_per_s": {"ωB97M-V": -28.8, "PBE0-D3(BJ)": -26.0, "r²SCAN-D4": -25.3, "ωB97M(2)": -27.4}, "spread_across_methods_in_powers_of_ten": 3.5, "in_ωB97M-V": {"set_by": "the products' parting", "ΔH_kJ_per_mol": 450, "log10_of_the_prefactor_of_exp(−ΔH/RT)_per_s": 20.9}}, "300 °C": {"log10_of_the_rate_per_s": {"ωB97M-V": -20.0, "PBE0-D3(BJ)": -17.7, "r²SCAN-D4": -17.1, "ωB97M(2)": -18.9}, "spread_across_methods_in_powers_of_ten": 2.8, "in_ωB97M-V": {"set_by": "the products' parting", "ΔH_kJ_per_mol": 449, "log10_of_the_prefactor_of_exp(−ΔH/RT)_per_s": 20.9}}, "400 °C": {"log10_of_the_rate_per_s": {"ωB97M-V": -13.8, "PBE0-D3(BJ)": -11.9, "r²SCAN-D4": -11.4, "ωB97M(2)": -12.9}, "spread_across_methods_in_powers_of_ten": 2.4, "in_ωB97M-V": {"set_by": "the products' parting", "ΔH_kJ_per_mol": 447, "log10_of_the_prefactor_of_exp(−ΔH/RT)_per_s": 20.9}}}, "species": [{"species": "Mg(iPr-fmd)2", "name": "bis(N,N'-diisopropylformamidinato)magnesium", "formula": "C14H30MgN4", "spin": "singlet", "starts_relaxed": {"by the learned potential": 48, "by DFT, until clearly higher": 3}, "in_PBE0-D3(BJ)": {"bonds_to_the_centre": [{"ligand": "iPr-fmd", "count": 2, "binds": "by 2 of its 2 possible donor atoms", "distances_Å": {"Mg–N": [2.057, 2.057]}, "sum_of_those_bonds'_orders": 0.37, "ligand's_intrinsic_charge_e": -0.78}], "angles_degrees": {"N–Mg–N": [67, 134, 135]}, "centre's_charge_e": {"intrinsic": 1.56, "Bader": 1.72}, "dipole_moment_D": 0.0, "highest_filled_level_eV": -5.62, "orbital_gap_eV": 5.41, "zero_point_energy_kJ_per_mol": 1135.2, "entropy_at_298_K_J_per_mol_K": 688, "strongest_harmonic_infrared_bands_[cm⁻¹,km/mol]": [[1379, 308], [1627, 1739], [3005, 183], [3118, 285], [3127, 240]], "atoms_Å": "Mg 0.000 0.000 0.000; C 1.081 0.669 3.779; C 0.420 1.717 2.895; C 1.424 2.782 2.474; N -0.162 1.094 1.735; C -1.452 1.176 1.497; N -1.925 0.595 0.416; C -3.329 0.640 0.103; C -3.910 -0.768 0.084; C -3.549 1.335 -1.234; H 1.534 1.123 4.663; H 0.353 -0.076 4.107; H 1.865 0.150 3.222; H -0.375 2.206 3.478; H 1.881 3.262 3.342; H 2.218 2.331 1.875; H 0.941 3.550 1.868; H -2.120 1.717 2.185; H -3.853 1.217 0.879; H -3.396 -1.374 -0.666; H -4.975 -0.755 -0.159; H -3.781 -1.252 1.053; H -3.023 0.795 -2.026; H -3.161 2.354 -1.208; H -4.609 1.372 -1.492; C 0.800 1.459 -3.623; C 1.856 0.858 -2.706; C 2.754 1.943 -2.127; N 1.229 0.113 -1.646; C 1.453 -1.174 -1.497; N 0.859 -1.800 -0.505; C 1.055 -3.210 -0.292; C -0.267 -3.953 -0.431; C 1.673 -3.455 1.078; H 1.258 2.035 -4.431; H 0.148 2.128 -3.055; H 0.179 0.677 -4.062; H 2.482 0.178 -3.303; H 3.234 2.524 -2.918; H 2.164 2.627 -1.511; H 3.530 1.507 -1.496; H 2.122 -1.714 -2.185; H 1.748 -3.597 -1.054; H -0.985 -3.578 0.302; H -0.139 -5.025 -0.266; H -0.692 -3.803 -1.425; H 2.635 -2.948 1.165; H 1.015 -3.064 1.859; H 1.823 -4.521 1.261"}}, {"species": "Mg(iPr-fmd)", "name": "(N,N'-diisopropylformamidinato)magnesium", "formula": "C7H15MgN2", "spin": "doublet", "⟨S²⟩_in_ωB97M-V": 0.751, "starts_relaxed": {"by the learned potential": 32, "by DFT, until clearly higher": 1}, "in_PBE0-D3(BJ)": {"bonds_to_the_centre": [{"ligand": "iPr-fmd", "count": 1, "binds": "by 2 of its 2 possible donor atoms", "distances_Å": {"Mg–N": [2.076, 2.076]}, "sum_of_those_bonds'_orders": 0.35, "ligand's_intrinsic_charge_e": -0.85}], "angles_degrees": {"N–Mg–N": [66]}, "centre's_charge_e": {"intrinsic": 0.85, "Bader": 0.89}, "centre's_intrinsic_spin_population": 0.84, "dipole_moment_D": 1.93, "highest_filled_level_eV": -4.3, "orbital_gap_eV": 2.83, "zero_point_energy_kJ_per_mol": 566.9, "entropy_at_298_K_J_per_mol_K": 460, "strongest_harmonic_infrared_bands_[cm⁻¹,km/mol]": [[1379, 160], [1616, 678], [2992, 141], [3120, 132], [3128, 115]], "atoms_Å": "Mg 0.000 0.000 0.000; C -0.267 2.501 3.117; C -0.847 2.807 1.744; C -2.366 2.715 1.763; N -0.302 1.910 0.757; C 0.386 2.368 -0.265; N 0.859 1.508 -1.139; C 1.623 1.954 -2.277; C 0.919 1.570 -3.571; C 3.030 1.377 -2.232; H -0.671 3.175 3.875; H -0.512 1.476 3.407; H 0.820 2.599 3.109; H -0.570 3.838 1.477; H -2.793 3.392 2.507; H -2.783 2.966 0.787; H -2.677 1.697 2.012; H 0.561 3.448 -0.387; H 1.701 3.052 -2.244; H 1.486 1.903 -4.443; H 0.812 0.483 -3.630; H -0.078 2.010 -3.617; H 2.988 0.285 -2.249; H 3.545 1.680 -1.318; H 3.621 1.708 -3.089"}}, {"species": "iPr-fmd", "name": "the neutral radical of the N,N'-diisopropylformamidinato ligand", "formula": "C7H15N2", "smiles": "CC(C)[N]C=NC(C)C", "spin": "doublet", "⟨S²⟩_in_ωB97M-V": 0.785}], "run_times": ["search over shapes, conformers and spins, with the learned potential OrbMol-v2, 3 runs (24 to 49 atoms): 85 to 643 s each on 4 vCPUs (AMD EPYC).", "PBE0-D3(BJ) relaxations and vibrations, in the DFT code (49 atoms): 928 s on 32 vCPUs (Intel Xeon).", "single points in four functionals, with PBE0's charges and bond orders, in the DFT code (49 atoms): 423 s on 32 vCPUs (Intel Xeon).", "PBE0-D3(BJ) relaxations and vibrations, in the DFT code, 2 runs (24 to 25 atoms): 159 to 325 s each on 8 vCPUs (AMD EPYC).", "single points in four functionals, with PBE0's charges and bond orders, in the DFT code, 2 runs (24 to 25 atoms): 88 to 223 s each on 8 vCPUs (AMD EPYC, Intel Xeon).", "PBE0-D3(BJ) single points of the two unrelaxed fragments, in the DFT code (25 atoms): 8 s on 16 vCPUs (AMD EPYC)."]}